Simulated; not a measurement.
{"formula": "C15H11AsOS2", "space_group": "Cc", "property": "relaxed structure and formation energy", "method": {"name": "r²SCAN+rVV10", "program": "dft", "known_error": "On molecular and organic crystals with hydrogen in our tests, none with a Hubbard U, it put 14 formation energies 0.1 eV per atom below their measured enthalpies, and made volumes 5% too small, on average. Its competing phases and elements may have used any of our builds. Put on one zero, their energies agreed within 0.13 meV per atom in nine of ten, but about one magnetic run in fifty ended in another state."}, "notes": ["The hull is built from a list of measured and predicted phases of these elements, in the same method. Most of those were relaxed by a learned potential and then loosely by DFT, which in a few left the potential's cell as it was.", "The formation energy leaves out zero-point energy, which matters with so much hydrogen.", "The cohesive energy is relative to free atoms, and not to free molecules.", "An organic compound can lie far above the hull and still keep, since its bonds change only over high barriers.", "The groups are judged by their atoms' distances, and leave out bonds to metals.", "A label such as C1 counts that element's sites, in the structure's order.", "Our list of phases has no other structure of this formula, so none was compared.", "In a crystal of molecules, the gap in r²SCAN+rVV10 was typically 35 to 45% narrower than by G₀W₀ in our tests."], "values": {"formation_energy_eV_per_atom": 0.042, "energy_above_hull_meV_per_atom": 260, "cohesive_energy_eV_per_atom": 5.07, "band_gap_eV": 2.64, "gap_is_direct": false, "least_direct_gap_eV": 2.69, "density_g_per_cm3": 1.67, "volume_Å3_per_atom": 11.47, "magnetic_order": "none", "covalent_groups_of_non_metals_per_formula_unit": {"C15H11AsOS2": 1}, "dimensions_of_bonding": 0, "is_polar": true, "nearest_neighbours_Å": {"C–H": 1.08, "C–O": 1.36, "C–C": 1.37, "C–S": 1.71, "C–As": 1.95}, "neighbours": {"C1, C2, C3, C6, C12 and C13": "1 H at 1.08 to 1.09 Å and 2 C at 1.37 to 1.41 Å (C–C–C 112 to 121°)", "C4 and C8": "2 C at 1.39 to 1.43 Å (116° apart) and 1 S at 1.71 to 1.72 Å", "C5": "1 O at 1.36 Å and 2 C at 1.40 Å", "C7, C10 and C14": "2 C at 1.39 to 1.41 Å (112 to 119° apart) and 1 As at 1.95 Å", "C9": "3 H at 1.09 Å and 1 O at 1.43 Å", "C11 and C15": "1 H at 1.08 Å, 1 C at 1.37 Å and 1 S at 1.72 Å (C–C–S 112°)", "H1, H2, H3, H4, H5, H6, H7, H8, H9, H10 and H11": "1 C at 1.08 to 1.09 Å", "As": "3 C at 1.95 Å", "O": "2 C at 1.36 and 1.43 Å (117° apart)", "S1 and S2": "2 C at 1.71 to 1.72 Å (91° apart)"}, "lowest_mixture_of_other_formulas": [{"formula": "C", "share_of_atoms": 0.425}, {"formula": "CH4", "space_group": "I-43m", "share_of_atoms": 0.375, "formation_energy_eV_per_atom": -0.258, "structure_is_from": "the Materials Project"}, {"formula": "H2O", "space_group": "R-3", "share_of_atoms": 0.1, "formation_energy_eV_per_atom": -1.067, "structure_is_from": "the Materials Project"}, {"formula": "As2S3", "space_group": "P2_1/c", "share_of_atoms": 0.083, "formation_energy_eV_per_atom": -0.172, "structure_is_from": "the Materials Project"}, {"formula": "S", "share_of_atoms": 0.017}], "energy_above_that_mixture_meV_per_atom": 260}, "structure": {"cell": {"a": 10.6, "b": 16.283, "c": 8.111, "beta": 100.49}, "sites": [["C", "4a", 0, 0.0217, 0], ["C", "4a", 0.0094, 0.1917, 0.9621], ["C", "4a", 0.05, 0.3405, 0.3659], ["C", "4a", 0.0873, 0.3752, 0.6487], ["C", "4a", 0.0941, 0.0572, 0.9225], ["C", "4a", 0.0984, 0.1424, 0.9036], ["C", "4a", 0.1325, 0.3332, 0.5226], ["C", "4a", 0.1662, 0.3707, 0.8117], ["C", "4a", 0.1924, 0.0721, 0.397], ["C", "4a", 0.2755, 0.3224, 0.8259], ["C", "4a", 0.2883, 0.3652, 0.1002], ["C", "4a", 0.3445, 0.3188, 0.9921], ["C", "4a", 0.4119, 0.4281, 0.5588], ["C", "4a", 0.4153, 0.3431, 0.5404], ["C", "4a", 0.4445, 0.1118, 0.8747], ["H", "4a", 0.0135, 0.2578, 0.9453], ["H", "4a", 0.0664, 0.3123, 0.251], ["H", "4a", 0.1074, 0.104, 0.3299], ["H", "4a", 0.1727, 0.1691, 0.8449], ["H", "4a", 0.2026, 0.0834, 0.5316], ["H", "4a", 0.2771, 0.094, 0.3523], ["H", "4a", 0.3207, 0.375, 0.2329], ["H", "4a", 0.3394, 0.4561, 0.6192], ["H", "4a", 0.3666, 0.0949, 0.7757], ["H", "4a", 0.4318, 0.2839, 0.0322], ["H", "4a", 0.4944, 0.4559, 0.0158], ["As", "4a", 0.2875, 0.2713, 0.6114], ["O", "4a", 0.1854, 0.0139, 0.863], ["S", "4a", 0.1507, 0.4132, 0.0003], ["S", "4a", 0.4433, 0.0775, 0.075]], "relaxed_in": "r²SCAN+rVV10", "before_relaxation": {"source": "a measured one from the Crystallography Open Database", "space_group": "Cc", "cell": {"a": 10.729, "b": 16.494, "c": 8.178, "beta": 100.39}, "sites": [["C", "4a", 0, 0.0241, 0], ["C", "4a", 0.0131, 0.1915, 0.9718], ["C", "4a", 0.0554, 0.3413, 0.3726], ["C", "4a", 0.0935, 0.3748, 0.6529], ["C", "4a", 0.096, 0.0592, 0.9289], ["C", "4a", 0.1023, 0.1434, 0.9144], ["C", "4a", 0.1373, 0.3333, 0.528], ["C", "4a", 0.1728, 0.3699, 0.8155], ["C", "4a", 0.1948, 0.0688, 0.4003], ["C", "4a", 0.2787, 0.3217, 0.8269], ["C", "4a", 0.2946, 0.3639, 0.0994], ["C", "4a", 0.3486, 0.3182, 0.9927], ["C", "4a", 0.4118, 0.4267, 0.5564], ["C", "4a", 0.4168, 0.3424, 0.5429], ["C", "4a", 0.4511, 0.1115, 0.8822], ["H", "4a", 0.018, 0.2488, 0.9625], ["H", "4a", 0.0706, 0.3168, 0.2729], ["H", "4a", 0.1162, 0.0945, 0.3444], ["H", "4a", 0.167, 0.1676, 0.8655], ["H", "4a", 0.2059, 0.0788, 0.5202], ["H", "4a", 0.2668, 0.0917, 0.3573], ["H", "4a", 0.3286, 0.3691, 0.2145], ["H", "4a", 0.3469, 0.4507, 0.6052], ["H", "4a", 0.3867, 0.0992, 0.7898], ["H", "4a", 0.4239, 0.2875, 0.0247], ["H", "4a", 0.495, 0.4669, 0.0095], ["As", "4a", 0.2906, 0.2717, 0.6146], ["O", "4a", 0.1882, 0.0168, 0.8698], ["S", "4a", 0.157, 0.4116, 0.0027], ["S", "4a", 0.4512, 0.0773, 0.082]]}}, "measured": ["Measured at 93 K: a = 10.729 Å, b = 16.494 Å, c = 8.178 Å and β = 100.39° (Takahara et al., Dalton Transactions, 2022; COD 7711066). The relaxed volume is 3.3% smaller. In the measured cell, the relaxed fractional coordinates put every atom but H within 0.07 Å of its measured place, and every H within 0.22 Å. A measured place of H is often rough, above all where it was found with X-rays, which hardly see H and put it too near the atom that it is bonded to."], "notes_on_the_results": {"notes": ["DFT reaches this structure both by itself and after a learned potential has taken the relaxation's first steps. No distortion of lower symmetry was looked for, except any that an order of spins or orbitals brings, so the crystal may be unstable against one.", "The strongest bonds, judged by their lengths, form separate C₁₅H₁₁AsOS₂ groups, and the shortest contact between those is H–H at 2.39 Å. Between atoms other than H it is O–S at 3.13 Å.", "The formation energy is relative to graphite, H₂ molecules, grey As, O₂ molecules and orthorhombic S₈.", "No moments survive from a start with parallel spins.", "The band gap is indirect, from a point near k = (0.13, 0.83, −0.47) to Γ. The least direct gap lies at Γ. Here k is in the reciprocal axes of the conventional cell."]}, "run_times": {"relaxation_and_ground_state": ["The learned potential PET-MAD, first guess at the structure, which DFT may not use (60 atoms): 51 s on 4 vCPUs (AMD EPYC).", "r²SCAN+rVV10 single point, 2 runs (60 atoms, 16 k-points, spin-polarised): 19 to 26 s each on 16 vCPUs.", "r²SCAN+rVV10 relaxation, 4 runs (60 atoms): from 13 s (16 k-points, 2 steps) to 65 s (16 k-points, 13 steps) on 16 vCPUs, summing to 2.0 min.", "r²SCAN+rVV10 single point with band energies, 2 runs (60 atoms, 16 k-points): 33 s (bands at 20 k-points) and 45 s (bands at 45 k-points) on 16 vCPUs (Intel Xeon).", "Together these used 68 vCPU-minutes."]}}